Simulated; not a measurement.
{"formula": "LiNiO2", "space_group": "C2/m", "property": "a calculation that gave no result", "of": {"calculation": "magnetocrystalline anisotropy", "settings": {"functional": "r2SCAN", "self-consistent": false}}, "method": {"name": "magnetocrystalline anisotropy, for the crystal as relaxed in r²SCAN+U (U = 2.4 eV on Ni)", "program": "dft"}, "notes": ["The remaining notes are on the crystal's structure and ground state.", "In our tests on oxides, the gap in r²SCAN with a U missed measured ones by 0.5 eV on average, and was about as often too wide as too narrow.", "r²SCAN+U can choose the wrong magnetic order, or give one to a crystal that really has none.", "With a U, an order of the d orbitals can distort a crystal far more than it really does."], "structure": {"cell": {"a": 5.126, "b": 2.774, "c": 5.091, "beta": 112.36}, "sites": [["Li", "2a", 0, 0, 0], ["Ni", "2d", 0, 0.5, 0.5], ["O", "4i", 0.2259, 0, 0.7264]], "relaxed_in": "r²SCAN+U (U = 2.4 eV on Ni)", "starting_structure": "a calculated one from the Materials Project"}, "ground_state": {"method": "r²SCAN+U", "program": "dft", "energy_above_hull_meV_per_atom": 6, "magnetic_order": "antiferromagnetic"}, "notes_on_the_results": {"notes": ["The anisotropy is not settled, since second variation couldn't be solved, and self-consistent runs alone aren't made for an order of so low a symmetry. The finest k-mesh has 250 points, with a smearing of 0.05 eV.", "The remaining notes are on the crystal's structure and ground state.", "The crystal's relaxation began in space group R-3m with 4 atoms in the primitive cell, and didn't keep that symmetry."]}, "run_times": {"this_calculation": ["r²SCAN single point with force-theorem magnetic anisotropy, stopped by an error (8 atoms, 250 k-points, spin-polarised): 15 s on 16 vCPUs (AMD EPYC).", "r²SCAN single point (8 atoms, 250 k-points, spin-polarised): 29 s on 4 vCPUs (AMD EPYC).", "pymatgen, Ewald sums of magnetic dipoles: 1 s on 4 vCPUs (AMD EPYC).", "Together these used 6.0 vCPU-minutes."]}}